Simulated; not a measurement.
{"formula": "SrRh2Zn3", "space_group": "P6/mmm", "property": "Bader charges", "method": {"name": "r²SCAN, with Bader's analysis of the density", "program": "our DFT code", "known_error": "In our tests on over 100 crystals, our DFT code's and VASP's mean charges of an element differed by 0.01 e in the median, and by about 0.3 e at most, in perchlorates, where our DFT code's match a calculation with all the electrons."}, "notes": ["A Bader charge is not an oxidation state: in a salt it's usually smaller, and in an alloy it also counts how the atoms share the space.", "Our own script averages the atoms' charges, and gives any maximum of the density on a bond between two like atoms of a non-metal or metalloid to those atoms.", "Electrons between the atoms, as in an electride, count as an atom's unless the density has a maximum there."], "structure": {"cell": {"a": 5.599, "c": 3.935}, "sites": [["Sr", "1a", 0, 0, 0], ["Rh", "2c", "1/3", "2/3", 0], ["Zn", "3g", 0.5, 0, 0.5]], "relaxed_in": "r²SCAN", "starting_structure": "a calculated one from the Alexandria database"}, "values": {"mean_charges_e": {"Sr": 1.38, "Rh": -0.8, "Zn": 0.07}, "mean_basin_volumes_Å3": {"Sr": 18.6, "Rh": 20.4, "Zn": 15.8}}, "ground_state": {"method": "r²SCAN", "program": "our DFT code", "energy_above_hull_meV_per_atom": 0, "magnetic_order": "none"}, "run_times": {"this_property": ["Our DFT code, r²SCAN single point with Bader charges (6 atoms, 1,053 k-points): 14 s on 4 vCPUs (AMD EPYC)."]}}